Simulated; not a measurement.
{"formula": "BaMn(SO4)2", "space_group": "C2/m", "property": "relaxed structure and formation energy", "method": {"name": "r²SCAN+U (U = 1.7 eV on Mn)", "program": "dft", "known_error": "On oxides and halides with a U in our tests, it missed measured formation enthalpies by 0.03 eV per atom and volumes by 1% on average. Its competing phases and elements may have used any of our builds. Put on one zero, their energies agreed within 0.13 meV per atom in nine of ten, but about one magnetic run in fifty ended in another state."}, "notes": ["A learned potential took the relaxation's first steps, and DFT finished it. No distortion of lower symmetry was looked for, except any that an order of spins or orbitals brings, so the crystal may be unstable against one.", "The hull is built from a list of measured and predicted phases of these elements, in the same method. Most of those were relaxed by a learned potential and then loosely by DFT, which in a few left the potential's cell as it was.", "The energies of the metals with a U, and of O₂, F₂ and Cl₂, each have a shift that is fitted to measured formation enthalpies.", "A label such as O1 counts that element's sites, in the structure's order.", "The formation energy is relative to bcc Ba, Mn's fitted energy, orthorhombic S₈ and O₂'s fitted energy.", "Our list of phases has no other structure of this formula, so none was compared.", "Its gap is called direct or indirect in the zone of the magnetic cell, which is twice as large as the crystal's primitive cell and folds its bands.", "In our tests on oxides of divalent Mn or Ni, the gap in r²SCAN with a U was mostly too narrow, by up to 1.8 eV.", "r²SCAN+U can choose the wrong magnetic order, or give one to a crystal that really has none."], "structure": {"cell": {"a": 8.361, "b": 5.307, "c": 7.933, "beta": 94.72}, "sites": [["Ba", "2a", 0, 0, 0], ["Mn", "2c", 0, 0, 0.5], ["S", "4i", 0.3738, 0, 0.7182], ["O", "4i", 0.2461, 0, 0.5821], ["O", "4i", 0.3136, 0, 0.8896], ["O", "8j", 0.0245, 0.2717, 0.2947]], "relaxed_in": "r²SCAN+U (U = 1.7 eV on Mn)", "before_relaxation": {"source": "a guess, made by putting other elements into a structure that a learned potential had relaxed, and scaling its cell", "space_group": "C2/m", "cell": {"a": 8.639, "b": 5.337, "c": 7.996, "beta": 94.08}, "sites": [["Ba", "2a", 0, 0, 0], ["Mn", "2c", 0, 0, 0.5], ["S", "4i", 0.3647, 0, 0.7119], ["O", "4i", 0.2345, 0, 0.5808], ["O", "4i", 0.3118, 0, 0.8894], ["O", "8j", 0.0349, 0.2678, 0.3044]]}}, "values": {"formation_energy_eV_per_atom": -2.181, "energy_above_hull_meV_per_atom": 19, "band_gap_eV": 4.88, "gap_is_direct": false, "least_direct_gap_eV": 5.02, "density_g_per_cm3": 3.64, "volume_Å3_per_atom": 14.62, "magnetic_order": "antiferromagnetic", "kind_of_order_is_decided_in_this_method": true, "net_moment_μB_per_formula_unit": 0.0, "dimensions_of_bonding": 3, "is_polar": false, "nearest_neighbours_Å": {"S–O": 1.46, "Mn–O": 2.11, "Ba–O": 2.74}, "neighbours": {"Ba": "10 O (4 at 2.74, 2 at 2.83 and 4 at 3.16 Å)", "Mn": "6 O (2 at 2.11 and 4 at 2.20 Å) [MnO₆ octahedron, angles 82 to 98°]", "S": "4 O (1 at 1.46 and 3 at 1.49 Å)", "O1": "1 S at 1.46 Å and 1 Mn at 2.11 Å (S–O–Mn 150°)", "O2": "1 S at 1.49 Å and 3 Ba (1 at 2.83 and 2 at 3.16 Å)", "O3": "1 S at 1.49 Å, 1 Mn at 2.20 Å (S–O–Mn 132°) and 1 Ba at 2.74 Å"}, "shortest_distances_of_other_pairs_Å": {"Ba–Mn": 3.97}, "lowest_mixture_of_other_formulas": [{"formula": "BaSO4", "space_group": "Pnma", "share_of_atoms": 0.5, "formation_energy_eV_per_atom": -2.551, "structure_is_from": "the Materials Project"}, {"formula": "MnSO4", "space_group": "Cmcm", "share_of_atoms": 0.5, "formation_energy_eV_per_atom": -1.848, "structure_is_from": "the Materials Project"}], "energy_above_that_mixture_meV_per_atom": 19}, "notes_on_the_results": {"notes": ["Through its 10 O, Ba shares edges with 6 Ba, 2 Mn and 4 S, and corners with 2 S. Through its 6 O, Mn shares edges with 2 Ba, and corners with 6 S. Through its 4 O, S shares edges with 2 Ba, and corners with 1 Ba and 3 Mn.", "Occupations of the d shells' natural orbitals, out of 1 for each spin, with U = 1.7 eV on Mn: Mn, majority 1.00 × 3, 0.99 × 2 and minority 0.08, 0.07, 0.02 × 3."]}, "run_times": {"relaxation_and_ground_state": ["The learned potential PET-OMat, first guess at the structure, which DFT may not use (12 atoms): 27 s on 4 vCPUs (AMD EPYC).", "r²SCAN+U single point, 7 runs (spin-polarised): from 13 s (12 atoms, 48 k-points, light settings) to 20 s (24 atoms, 24 k-points, light settings) on 4 vCPUs (AMD EPYC), summing to 1.8 min.", "r²SCAN+U single point, 5 runs (spin-polarised): from 8 s (24 atoms, 32 k-points, light settings) to 33 s (24 atoms, 120 k-points) on 16 vCPUs (AMD EPYC), summing to 74 s.", "r²SCAN+U relaxation (12 atoms, 48 k-points, spin-polarised, 7 steps): 14 s on 16 vCPUs (AMD EPYC).", "r²SCAN+U single point with band energies, 2 runs (24 atoms, 120 k-points, spin-polarised): 31 s (bands at 29 k-points) and 60 s (bands at 147 k-points) on 16 vCPUs (AMD EPYC).", "Together these used 57 vCPU-minutes."]}}